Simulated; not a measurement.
{"formula": "Ti2Pd2AlSb", "space_group": "I-42d", "property": "point defect", "of": {"defect": "interstitial H"}, "method": {"name": "HSE06 supercell at one k-point, with the atoms held where r²SCAN left them after a search in PBEsol, and corrected for its size", "program": "VASP 6.6.1, with our DFT code for the band gap and the permittivities, and pydefect 0.10.1 for the correction", "known_error": "Hydrogen's levels were 0.09 eV from measured ones on average in eight semiconductors."}, "notes": ["Charges from +1 to −1 were calculated, in a supercell of 60 atoms whose images lie 11.4 Å apart. There, at one mean-value k-point, away from Γ, VASP relaxed ten defect structures with PBEsol, and then, with r²SCAN, the best at each charge that the defect held. A relaxation stops, often at its first step in the second functional, once it is predicted to gain under 4 meV more in the first or 8 meV in the second, and that gain is counted. One that runs out of steps may have up to 50 meV left. The size correction (after Kumagai and Oba) uses a static permittivity of 27 to 28 by axis.", "Only its likeliest places were calculated, so a lower one may have been missed. Only the nearest neighbours are listed, so longer bonds may be left out.", "The remaining notes are on the crystal's structure and ground state.", "In an intermetallic compound, boride, carbide or silicide of a transition metal, the gap in r²SCAN can be too wide as well as too narrow."], "caution": "Some of these results are doubtful; see the notes after them.", "values": {"host_band_gap_eV": 0.86, "stable_charges": [1, 0, -1], "transition_levels": [{"charges": "+1/0", "above_valence_band_eV": 0.75, "below_conduction_band_eV": 0.11}, {"charges": "0/-1", "above_valence_band_eV": 0.85, "below_conduction_band_eV": 0.02}]}, "structure": {"cell": {"a": 6.075, "c": 12.145}, "sites": [["Ti", "8c", 0, 0, 0.2448], ["Pd", "8d", 0.2383, 0.25, 0.125], ["Al", "4a", 0, 0, 0], ["Sb", "4b", 0, 0, 0.5]], "relaxed_in": "r²SCAN", "starting_structure": "a calculated one from the Open Quantum Materials Database"}, "ground_state": {"method": "r²SCAN", "program": "our DFT code", "energy_above_hull_meV_per_atom": 59, "magnetic_order": "none"}, "notes_on_the_results": {"notes": ["VASP then ran HSE06 on three of the defect's structures and on the perfect cell, with the atoms held. Those are the states that were stable in r²SCAN or might become so, and the hybrid hasn't tested any other charge. The valence-band top is the perfect cell's highest level, moved by r²SCAN's step from its k-point to the true top, and the gap of 0.9 eV is HSE06's by our DFT code. These values leave out spin–orbit coupling, which narrows the ground state's gap by 0.03 eV.", "As the Fermi level rises through the gap, the defect's charge goes from +1 to 0, then −1. (+1/0) lies 0.75 eV above the valence-band top and 0.11 eV below the conduction-band bottom. (0/−1) lies 0.85 eV above the valence-band top and 0.02 eV below the conduction-band bottom.", "Counting from the valence-band top, the study from r²SCAN's energies, in the same gap, has (+1/0) shallow, about 0.018 eV from the conduction-band bottom by a hydrogen-like model; (0/−1) at 0.86 eV.", "At a charge of +1, it has 1 Pd at 1.63 Å. At a charge of 0, with one unpaired electron and 67% of the atoms' spin on two Ti, it has 1 Pd at 1.73 Å. At a charge of −1, it has 2 Ti at 2.03 Å, 2 Al at 2.32 Å and 1 Pd at 2.41 Å.", "The charge 0 is stable by only 0.05 eV, which is within this method's error, so it may not be stable at all. The level (0/−1) lies so near the conduction-band bottom that the charge −1 may not be stable."]}, "run_times": {"this_property": ["Our DFT code, r²SCAN single point (12 atoms, 75 k-points): 6 s on 4 vCPUs (AMD EPYC).", "Our DFT code, HSE06 single point with band energies (12 atoms, 75 k-points, bands at 2 k-points): 3.9 min on 16 vCPUs (Intel Xeon).", "Our DFT code, r²SCAN single point with band energies (12 atoms, 75 k-points, bands at 4 k-points): 15 s on 4 vCPUs (Intel Xeon).", "Our DFT code, r²SCAN DFPT Γ-point phonons, permittivity and Born charges with their ground state (12 atoms, 200 k-points, further k-points of its own for the field's response): 2.5 min on 16 vCPUs (Intel Xeon).", "pydefect, finite-size charge corrections, 12 runs: 2 s each on 4 vCPUs (AMD EPYC), summing to 24 s.", "Its runs, timed or not, include those on the perfect crystal, and the semilocal search for the defect's structures."]}}